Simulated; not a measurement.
{"formula": "Hf3Ti2Pt3", "space_group": "P6_3/mcm", "property": "electric field gradients and quadrupole couplings", "method": {"name": "r²SCAN", "program": "dft", "known_error": "These runs use the DFT code's usual PAW data, as the ground state did."}, "notes": ["The gradients are for atoms at rest. Vzz is the tensor's principal value of largest size. A coupling is the size of eQVzz/h, for the isotope's tabulated quadrupole moment Q (Stone, IAEA, INDC(NDS)-0833, 2021).", "Spin–orbit coupling is left out, which can move the gradients at and beside Hf and Pt. In our tests it moved some heavy elements' by next to nothing, and Bi's in Bi₂Se₃ by over half.", "We haven't compared a gradient at Pt with measurement, so the known error doesn't cover it."], "caution": "Some of these results are doubtful; see the notes after them.", "structure": {"cell": {"a": 8.05, "c": 5.129}, "sites": [["Hf", "6g", 0.2484, 0, 0.25], ["Ti", "4d", "1/3", "2/3", 0], ["Pt", "6g", 0.5973, 0, 0.25]], "relaxed_in": "r²SCAN", "starting_structure": "a guess, made by putting other elements into another crystal's structure, and relaxing or resizing it with learned potentials"}, "values": {"sites": {"Hf": {"Vzz_1e21_V_per_m2": -10.6, "asymmetry": 0.01, "isotope": "177Hf", "quadrupole_coupling_size_MHz": 865, "highest_NQR_line_MHz": 185}, "Ti": {"Vzz_1e21_V_per_m2": 2.74, "asymmetry": 0.0, "isotope": "49Ti", "quadrupole_coupling_size_MHz": 16.4, "highest_NQR_line_MHz": 3.5}, "Pt": {"Vzz_1e21_V_per_m2": 12.4, "asymmetry": 0.35, "Vzz_axis": "along c"}}}, "ground_state": {"method": "r²SCAN", "program": "dft", "energy_above_hull_meV_per_atom": 0, "magnetic_order": "antiferromagnetic"}, "notes_on_the_results": {"notes": ["By Löwdin's projections in the DFT code, Pt's d orbitals hold 8.81 electrons, and dxy + dx²−y² − (dxz + dyz)/2 − dz² is −0.02, with z along the axis of Vzz. These counts move charge from anions to cations, so they compare only between sites with like neighbours, and to about 0.03 electron. A positive imbalance makes Vzz more positive, but uneven p orbitals, which aren't counted, often outweigh it.", "The gradient at Pt is what is left of large parts that cancel.", "At Hf and Ti, a coarser mesh of k-points may change the gradient by up to a quarter, or by 0.04 × 10²¹ V/m² where it is small.", "The gradients are those of the magnetic state, whose order, uneven filling of the orbitals or slight distortion can give a site a gradient or an asymmetry that the structure's symmetry forbids. Where it makes a site's atoms differ, the largest is given. Vzz runs from +11.8 to +12.4 at Pt and from −10.6 to −10.1 at Hf. An NQR line leaves out the hyperfine field of that order, which would split it.", "The remaining notes are on the crystal's structure and ground state.", "Only some starts reach its moments, and DFT often gives such a metal moments that the real one lacks, so this one's may not be real.", "In its magnetic order, a distortion shifts atoms by up to 0.01 Å, which is averaged out in the structure that is given."]}, "run_times": {"this_property": ["r²SCAN single point with electric field gradients (32 atoms, 245 k-points, spin-polarised): 15 min on 16 vCPUs (Intel Xeon).", "r²SCAN single point with electric field gradients on a coarser k-mesh as a check (32 atoms, 100 k-points, spin-polarised): 2.3 min on 16 vCPUs (Intel Xeon).", "r²SCAN single point (32 atoms, 180 k-points, spin-polarised): 11 min on 16 vCPUs (Intel Xeon).", "Together these used 7.6 vCPU-hours."]}}